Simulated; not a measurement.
{"formula": "Hg3AsS4Br", "space_group": "P6_3mc", "property": "lattice thermal conductivity", "of": {"temperature_K": 300}, "method": {"name": "the phonons' Boltzmann equation with three-phonon, four-phonon and isotope scattering, and wave-like tunnelling between branches, on forces from r²SCAN", "program": "The DFT code, phono3py 4.13 and FourPhonon 1.3, with our own scripts for the force constants", "known_error": "In our tests near 300 K, some in PBEsol, crystals that were too anharmonic for this method or had imaginary modes came out at 0.3 to 4 times the measured value."}, "notes": ["Wavevectors q are in the reciprocal axes of the conventional cell.", "The values leave out spin–orbit coupling.", "The remaining notes are on the crystal's structure and ground state.", "The gap in r²SCAN is typically 20 to 30% too narrow, by our tests."], "caution": "Some of these results are doubtful; see the notes after them.", "structure": {"cell": {"a": 7.505, "c": 9.626}, "sites": [["Hg", "6c", 0.496, 0.504, 0], ["As", "2a", 0, 0, 0.0128], ["S", "2b", "1/3", "2/3", 0.1328], ["S", "6c", 0.1492, 0.8508, 0.3874], ["Br", "2b", "1/3", "2/3", 0.7174]], "relaxed_in": "r²SCAN", "starting_structure": "a measured one from the Crystallography Open Database"}, "values": {"conductivity_W_per_m_K": null}, "ground_state": {"method": "r²SCAN", "program": "dft", "energy_above_hull_meV_per_atom": 8, "magnetic_order": "none"}, "notes_on_the_results": {"notes": ["The conductivity isn't settled, since at 300 K the calculated widths of its phonons are on average 8.7% of their frequencies, and we trust this perturbation theory only up to 8%. Without four-phonon scattering, whose calculated rates are unsure once they are so high, the mean width would be 4.8%. The fitted force constants give no imaginary phonon.", "The solution itself came to 0.42 W/(m K), as a mean over directions. That and the figures below may be far off, and count as no values. In our tests, crystals that were too anharmonic mostly came out at 0.4 to 0.9 times their measured conductivities, but CuI at 4 times. The force constants were fitted to the forces in 78 randomly displaced supercells, with Born charges found by perturbation theory with r²SCAN.", "By direction, the solution came to 0.51 W/(m K) in the plane of a and b, and 0.22 along c.", "The heat capacity is 1.49 MJ/(m³ K). In displacements as large as classical thermal motion's, the cubic forces are 21% of the harmonic ones. The strongest bonds set that figure, which says little of a loosely held atom. Over all the modes, most of which carry little heat, the phonons' widths are on average 8.7% of their frequencies, and would be 4.8% without four-phonon scattering. Four-phonon collisions make 40% of the scattering of those that carry the heat.", "Half of the heat is carried by phonons below 23 cm⁻¹, and nine tenths below 279, in a spectrum that reaches 382 and whose widest gap runs from 114 to 198. Half is carried by free paths of over 9.8 nm, in modes that hold 0.76% of the heat capacity. Half is carried by phonons that are faster than 1.2 km/s, and half by those that live longer than 6.3 ps. These medians follow whichever modes still carry the heat, so more scattering can raise them. Those figures are of the mean over directions. In the worst one, half of the heat is carried by modes that hold 0.21% of the heat capacity, and the carriers' velocities have a median component that way of 0.89 km/s, and their lifetimes a median of 11 ps. In the best, those are 0.39%, 1.00 km/s and 6.2 ps.", "By frequency, in steps of 50 cm⁻¹ from zero, the shares of the heat are 81, 5, 0, 0, 2, 2 and 8%, with 2% above 350. By branch, counted from the lowest at each wavevector, the first 6 carry 19, 29, 2, 1, 3 and 5%, and the other 48 together 41%.", "These are the 8 modes with the largest shares of the heat on this mesh of 343 wavevectors, each with its number of equivalent wavevectors, its frequency, speed and lifetime, and their joint share: branch 2 at q = (1/7, 0, 0), ×6, 13 cm⁻¹, 1.6 km/s, 47 ps, 13.2%; branch 2 at q = (1/7, 0, 1/7), ×12, 14 cm⁻¹, 1.5 km/s, 21 ps, 8.1%; branch 1 at q = (1/7, 0, 1/7), ×12, 11 cm⁻¹, 1.2 km/s, 18 ps, 4.3%; branch 6 at q = (1/7, 0, 1/7), ×12, 25 cm⁻¹, 2.6 km/s, 3.6 ps, 4.1%; branch 1 at q = (1/7, 0, 0), ×6, 9 cm⁻¹, 1.1 km/s, 29 ps, 3.8%; branch 11 at q = (1/7, 1/7, 1/7), ×12, 39 cm⁻¹, 2.1 km/s, 6.3 ps, 3.7%; branch 11 at q = (1/7, 1/7, 0), ×6, 39 cm⁻¹, 2.1 km/s, 7.6 ps, 2.4%; branch 2 at q = (0, 0, 1/7), ×2, 6 cm⁻¹, 1.2 km/s, 67 ps, 2.2%. The modes nearest Γ also stand for the longer waves that the mesh misses, so their shares, and those of the lowest frequencies, depend on the mesh. The four-phonon rates are sampled at random, so the lifetime and share of a mode that is scattered mostly that way can be far off.", "It would be 58% higher without four-phonon scattering, 1% higher with one isotope of each element, and the same by relaxation times, which treat every collision as resisting the flow. Tunnelling between modes gives 29% of it, or 0.12 W/(m K), which is left out of the shares of the heat above. Our own correction for the longest sound waves, which phono3py's mesh samples poorly, gives 12% of the conductivity. In grains of 100 nm, whose walls scatter every phonon, it is 0.36 W/(m K), or 86% as much. That includes 0.12 W/(m K) of tunnelling, which was calculated again with the walls' scattering added to the modes' widths. Of the heat in those grains, tunnelling aside, half is carried below 29 cm⁻¹ and nine tenths below 323, and the lowest three branches carry 42%. With tunnelling, the conductivity within such a grain is 0.45 W/(m K) along a, 0.45 along b and 0.19 along c. Tunnelling isn't calculated again for the mean values without four-phonon scattering and with one isotope of each element, but is held at 0.12 W/(m K).", "By the fitted force constants, the lowest optical mode at Γ is 21 cm⁻¹, with 93% of its kinetic energy on Hg; and the lowest mode of the waves that double the cell, at A, is 18 cm⁻¹, moving the atoms mostly perpendicular to c, with 81% of its kinetic energy on Hg. Under 40 cm⁻¹ the fit can be off by tens of cm⁻¹, and can hide a weak instability. A mode can be low because its atoms are heavy, so these shares needn't show which atom is held most loosely.", "At 300 K its phonons are strongly damped. Heat then also shifts their frequencies, which is left out, and can change the value by a third or more.", "A separate calculation of its harmonic spectrum, by frozen waves, found no imaginary mode at its own wavevectors."]}, "run_times": {"this_property": ["Drawing of randomly displaced supercells: 1 s on 4 vCPUs (Intel Xeon).", "r²SCAN single point, 82 runs: from 11 s (54 atoms, 2×2×2 k-mesh) to 61 s (90 atoms, 6 k-points) on 16 vCPUs, summing to 34 min.", "r²SCAN DFPT permittivity and Born charges with their ground state (18 atoms, 48 k-points, further k-points of its own for the field's response): 66 s on 16 vCPUs (AMD EPYC).", "phono3py and FourPhonon, phonon Boltzmann transport with three-phonon scattering and randomly sampled four-phonon processes, after a fit of force constants to given forces (18 atoms, 343 three-phonon q-points): 1.9 min on 16 vCPUs (AMD EPYC).", "Together these used 9.9 vCPU-hours."]}}